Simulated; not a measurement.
{"formula": "PdPt8", "space_group": "I4/mmm", "property": "magnetic moments under pressure", "method": {"name": "r²SCAN, from cells of slightly less and more volume with the shape and atoms relaxed, at 0 K", "program": "dft", "known_error": "In our tests of r²SCAN on three strongly magnetic metals, the net moment's fall with pressure was within 12% of the measured one in two of them, but three times too small in YFe₂, and in 29 crystals whose d ln m/d ln V was 1 or more, another meta-GGA found no magnetic order in half, and typically differed by a factor of two in the rest."}, "notes": ["The values leave out spin–orbit coupling."], "caution": "Some of these results are doubtful; see the notes after them.", "values": {"log_moment_slope_with_log_volume": 11.5, "hydrostatic_bulk_modulus_GPa": 251}, "structure": {"cell": {"a": 8.349, "c": 3.941}, "sites": [["Pd", "2a", 0, 0, 0], ["Pt", "8h", 0.3335, 0.3335, 0], ["Pt", "8i", 0.3327, 0, 0]], "relaxed_in": "r²SCAN", "starting_structure": "a calculated one from the Alexandria database"}, "ground_state": {"method": "r²SCAN", "program": "dft", "energy_above_hull_meV_per_atom": 5, "magnetic_order": "ferromagnetic", "kind_of_order_is_decided_in_this_method": false}, "notes_on_the_results": {"notes": ["With 2% less and more volume (steps of 0.02 in ln V), and the shape and atoms relaxed, in the same magnetic order, the pressure changes by +5.29 and −4.74 GPa, which is a bulk modulus of 251 GPa. Each 1% of volume changes a by 0.34% and c by 0.32%.", "The integral of the spin density's size, which is 0.34 μB per atom, changes by −25.64% when squeezed and by +20.44% when stretched, so d ln m/d ln V is 11.52. The net moment changes by −0.741 and +0.587 μB per formula unit.", "Its elastic constants didn't settle whether the structure is mechanically stable, and these results are for it with its symmetry kept.", "The remaining notes are on the crystal's structure and ground state.", "The magnetic order is undecided, since the lowest states are too close to rank with confidence. DFT often gives a metal weak moments that the real one lacks, so this one's may not be real.", "The moments vanish in a run with spin–orbit coupling, so the magnetic order that is given may exist only without it."]}, "run_times": {"this_property": ["r²SCAN relaxation in a fixed cell, 7 runs (9 atoms, 648 k-points, spin-polarised): from 19 s (1 step) to 34 s (3 steps) on 16 vCPUs (Intel Xeon), summing to 2.8 min."]}}